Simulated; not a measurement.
{"formula": "C14H14N4S4", "space_group": "C2/c", "property": "electric field gradients and quadrupole couplings", "method": {"name": "r²SCAN+rVV10", "program": "dft", "known_error": "In our tests on 74 crystals, 83 quadrupole couplings of various elements lay typically 10% from the measured ones, and within 25% four times in five, though small ones can be far off."}, "notes": ["The gradients are for atoms at rest. Vzz is the tensor's principal value of largest size. A coupling is the size of eQVzz/h, for the isotope's tabulated quadrupole moment Q (Stone, IAEA, INDC(NDS)-0833, 2021). A site's number counts its element's sites in the structure's order.", "Our tests had no ²H, and no ¹⁴N in a molecule. Where water or a CH₃, NH₃ or NH₄ group turns, a measured coupling is an average, and can be far smaller.", "The remaining notes are on the crystal's structure and ground state.", "In a crystal of molecules, the gap in r²SCAN+rVV10 was typically 35 to 45% narrower than by G₀W₀ in our tests."], "caution": "Some of these results are doubtful; see the notes after them.", "structure": {"cell": {"a": 17.673, "b": 9.006, "c": 10.982, "beta": 115.12}, "sites": [["C", "8f", 0.0409, 0.2322, 0.2992], ["C", "8f", 0.0418, 0.4994, 0.7982], ["C", "8f", 0.082, 0.3657, 0.3468], ["C", "8f", 0.0889, 0.3583, 0.8527], ["C", "8f", 0.1179, 0.1261, 0.024], ["C", "8f", 0.1834, 0.1069, 0.6123], ["C", "8f", 0.2142, 0.2499, 0.683], ["H", "8f", 0.0729, 0.1284, 0.3384], ["H", "8f", 0.0726, 0.2706, 0.7774], ["H", "8f", 0.1466, 0.3671, 0.4209], ["H", "8f", 0.1562, 0.3767, 0.8961], ["H", "8f", 0.1633, 0.3306, 0.6554], ["H", "8f", 0.2384, 0.2052, 0.3455], ["H", "8f", 0.2401, 0.234, 0.7919], ["N", "8f", 0.1719, 0.0863, 0.9772], ["N", "8f", 0.2089, 0.0468, 0.5284], ["S", "8f", 0.062, 0.2912, 0.9868], ["S", "8f", 0.1081, -0.0013, 0.1348]], "relaxed_in": "r²SCAN+rVV10", "starting_structure": "a measured one from the Crystallography Open Database"}, "values": {"sites": {"C1": {"Vzz_1e21_V_per_m2": 3.14, "asymmetry": 0.09}, "C2": {"Vzz_1e21_V_per_m2": 2.36, "asymmetry": 0.67}, "C3": {"Vzz_1e21_V_per_m2": 3.13, "asymmetry": 0.12}, "C4": {"Vzz_1e21_V_per_m2": 3.06, "asymmetry": 0.36}, "C5": {"Vzz_1e21_V_per_m2": -1.34, "asymmetry": 0.2}, "C6": {"Vzz_1e21_V_per_m2": -2.62, "asymmetry": 0.06}, "C7": {"Vzz_1e21_V_per_m2": 1.39, "asymmetry": 0.43}, "H1": {"Vzz_1e21_V_per_m2": 2.89, "asymmetry": 0.05, "isotope": "2H", "quadrupole_coupling_size_MHz": 0.2, "highest_NQR_line_MHz": 0.152}, "H2": {"Vzz_1e21_V_per_m2": 2.73, "asymmetry": 0.02, "isotope": "2H", "quadrupole_coupling_size_MHz": 0.189, "highest_NQR_line_MHz": 0.143}, "H3": {"Vzz_1e21_V_per_m2": 2.76, "asymmetry": 0.07, "isotope": "2H", "quadrupole_coupling_size_MHz": 0.191, "highest_NQR_line_MHz": 0.146}, "H4": {"Vzz_1e21_V_per_m2": 2.69, "asymmetry": 0.02, "isotope": "2H", "quadrupole_coupling_size_MHz": 0.186, "highest_NQR_line_MHz": 0.141}, "H5": {"Vzz_1e21_V_per_m2": 2.75, "asymmetry": 0.03, "isotope": "2H", "quadrupole_coupling_size_MHz": 0.19, "highest_NQR_line_MHz": 0.144}, "H6": {"Vzz_1e21_V_per_m2": 2.75, "asymmetry": 0.04, "isotope": "2H", "quadrupole_coupling_size_MHz": 0.19, "highest_NQR_line_MHz": 0.144}, "H7": {"Vzz_1e21_V_per_m2": 2.73, "asymmetry": 0.04, "isotope": "2H", "quadrupole_coupling_size_MHz": 0.189, "highest_NQR_line_MHz": 0.143}, "N1": {"Vzz_1e21_V_per_m2": -8.45, "asymmetry": 0.67, "Vzz_axis": "at 46° to its shortest bond (to C)", "isotope": "14N", "quadrupole_coupling_size_MHz": 4.18, "highest_NQR_line_MHz": 3.83}, "N2": {"Vzz_1e21_V_per_m2": -8.84, "asymmetry": 0.46, "Vzz_axis": "at 45° to its shortest bond (to C)", "isotope": "14N", "quadrupole_coupling_size_MHz": 4.37, "highest_NQR_line_MHz": 3.78}, "S1": {"Vzz_1e21_V_per_m2": -23.5, "asymmetry": 0.82, "isotope": "33S", "quadrupole_coupling_size_MHz": 39.5, "highest_NQR_line_MHz": 21.8}, "S2": {"Vzz_1e21_V_per_m2": 15.5, "asymmetry": 0.63, "isotope": "33S", "quadrupole_coupling_size_MHz": 26.0, "highest_NQR_line_MHz": 13.8}}}, "ground_state": {"method": "r²SCAN+rVV10", "program": "dft", "energy_above_hull_meV_per_atom": 251, "magnetic_order": "none"}, "notes_on_the_results": {"notes": ["By Löwdin's projections, N1's p orbital along the axis of Vzz holds 1.53 electrons, and the two across it 1.12 each on average; N2's p orbital along the axis of Vzz holds 1.53 electrons, and the two across it 1.11 each on average. These counts move charge from anions to cations, so they compare only between sites with like neighbours, and to about 0.03 electron. In our tests such counts followed large changes of a gradient, but not always those of about 10%.", "Where the asymmetry is near 1, Vzz's sign and axis say little.", "The remaining notes are on the crystal's structure and ground state.", "Its volume ends 7% smaller than in the measured structure from which it began. The calculation leaves out thermal and zero-point expansion."]}, "run_times": {"this_property": ["r²SCAN+rVV10 single point with electric field gradients (72 atoms, 48 k-points): 57 s on 16 vCPUs (Intel Xeon).", "r²SCAN+rVV10 single point (72 atoms, 48 k-points): 29 s on 16 vCPUs (AMD EPYC).", "Together these used 23 vCPU-minutes."]}}